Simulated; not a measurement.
{"material": "amorphous SiO₂/largely crystalline HfO₂ with an oxide layer of Nb, at 3.6×10¹⁴ cations/cm²", "family": "thinner and thicker dipole layers between amorphous silica and largely crystalline hafnia", "design": {"dopant": "Nb", "codopant": null, "share": 50, "cations": 4}, "added_cations_1e14_per_cm2": {"Nb": 3.63}, "method": "Learned potentials made this structure. NEP89 quenched the two films, and PET-MAD relaxed them, and then, with every mass set to 25 u, melted the middle of the stack at 5000 K, held it at 3200 K for 4.5 ps, cooled it to 1400 K in 9 ps and then to 100 K, and relaxed it. r²SCAN at 500 eV (PAW, Γ point, dipole correction) then relaxed it for up to 12 steps, towards 0.12 eV/Å. Atoms tagged 0 stayed where the potentials put them, and those tagged 2 moved as one body. The undoped stacks' and crystalline oxides' values were calculated beforehand in the DFT code, with the same PAW files. A threshold shift is the vacuum step of a blank, which is the same stack with a layer of HfO₂, less this stack's. The blank's layer has as many cations as this one. What HSE06 adds to the blank is taken from a blank with eight. No cell was tested for whether bonds still join the silica to the hafnia.", "check_against_measurements": "At this dose the method failed its check. With La, Al and Y, mean shifts from the blank were 0.165 V off, where predicting no shift gives 0.166, though the three came out in the measured order. From the stack with no layer, which wasn't the check's zero, they were 0.05 V off. The measured values were interpolated or scaled from other doses, and the other elements and quantities are unchecked at this one. No measured shift was compared for Nb.", "limits": "There is no silicon channel, gate metal or fixed charge, and the layer was put at the interface by hand. The potentials have no explicit long-range electrostatics. PET-MAD's energies favour large dipoles more than r²SCAN's do, so it probably exaggerates differences between layers. The slab's free faces can set its gap. The melt's height is fixed by an assumed volume for each oxide, which the added thickness mostly repeats.", "note": "This is one small glass. Its step scatters from glass to glass by 0.6 to 1.2 V, depending on the layer, so only the mean of many is a prediction. A state's shares are as the DFT code divides it among the atoms, and another division would give other shares.", "zero_of_the_shifts": "The blank only adds HfO₂ to HfO₂, which should shift nothing, yet its vacuum step lies 0.21 ± 0.05 V from that of the stack with no layer, for an unknown cause. So the zero of these shifts is unsure by about that much, and those from the blank were mostly more negative than the measured ones.", "threshold_shift_of_all_cells_V": {"mean": -0.245, "standard_error": 0.067, "cells": 128, "mean_from_the_stack_with_no_layer": -0.032}, "r2SCAN": {"vacuum_step_hafnia_less_silica_eV": -0.893, "slab_gap_eV": 3.01, "highest_filled_state_shares": {"O": 0.94, "Si": 0.0, "Hf": 0.06, "Nb": 0.0}, "lowest_empty_state_shares": {"O": 0.36, "Si": 0.01, "Hf": 0.04, "Nb": 0.6}, "threshold_shift_V": -1.353, "largest_force_left_eV_per_angstrom": 0.069, "dopants": {"Nb": {"effective_coordination_number": 5.42, "oxygen_bond_angstrom": 1.971, "share_of_its_oxygens_on_Si": 0.26, "share_of_its_oxygens_on_Hf": 0.79}}, "Si_O_Si_bridges": 42, "oxygens_on_one_Si": 12, "O_O_bonds": 0}, "structure_from_the_learned_potentials": {"cell_angstrom": [10.5, 10.5, 28.0], "elements": "O O O O Si Si O Si Si Si Si O O Si O O O O Si O O O Si O O O Si Si O Si Si Si Si O O O O Si O O O Si O Si O O O O Si O O O O O O Si Si O Si O O O O O Si O O O O Si O O Hf O O O O O O O O O O O O O O Hf O Hf O Hf O O Hf O O O O O Hf Hf O Hf O O O O O Hf O Hf Hf Hf O Hf O Hf O Hf O O O O O O Hf Hf Hf O Hf O O O Hf Hf Hf O O O O Hf Hf O O O Nb O Nb Nb O O Nb O O O O O", "tags": "11100110101111110100100100100100010101110111101110000011010011101010010111211112112221122211221212112121222222211222121212121112221211212112111211111111111111", "positions_angstrom": [[1.122, 2.351, 8.846], [0.643, 8.237, 13.779], [1.2, 6.139, 12.113], [1.158, 9.436, 7.221], [10.282, 9.322, 8.028], [9.321, 2.816, 11.47], [9.82, 0.912, 14.548], [3.871, 9.848, 6.536], [1.204, 4.515, 12.255], [7.702, 5.45, 6.487], [3.683, 0.262, 9.423], [4.338, 7.145, 10.808], [1.845, 3.892, 10.894], [7.104, 6.626, 12.502], [4.797, 8.818, 12.853], [1.863, 4.073, 13.661], [6.388, 6.367, 6.288], [2.332, 0.643, 10.229], [8.786, 3.986, 8.88], [4.925, 8.612, 6.366], [10.282, 4.559, 9.18], [4.45, 1.598, 8.857], [5.206, 7.167, 7.049], [10.316, 1.64, 10.942], [5.641, 7.363, 8.614], [8.546, 9.056, 5.448], [3.995, 8.589, 11.429], [4.771, 2.083, 7.344], [7.656, 3.997, 5.753], [1.264, 3.918, 9.365], [1.164, 9.407, 5.61], [3.706, 4.853, 7.944], [9.131, 0.048, 5.851], [4.817, 5.011, 9.19], [3.899, 6.18, 7.008], [8.311, 3.367, 10.305], [9.299, 10.493, 7.48], [0.477, 0.793, 15.658], [5.778, 6.45, 13.452], [2.964, 7.199, 16.765], [9.624, 7.906, 7.567], [0.811, 1.022, 9.82], [2.416, 8.509, 11.787], [8.762, 2.088, 14.259], [4.464, 9.833, 10.506], [0.422, 7.996, 5.202], [6.704, 0.309, 12.743], [6.701, 6.122, 10.949], [5.444, 6.362, 9.902], [3.931, 3.467, 7.112], [6.352, 2.299, 7.212], [4.395, 0.877, 6.301], [0.125, 0.099, 5.144], [2.744, 9.601, 5.351], [1.84, 1.615, 15.199], [6.144, 1.583, 13.631], [9.46, 7.758, 5.932], [7.328, 8.269, 12.377], [7.792, 2.586, 6.558], [8.871, 6.288, 5.711], [8.439, 2.204, 12.668], [0.083, 1.304, 17.127], [10.162, 4.017, 12.146], [8.246, 1.367, 5.568], [6.367, 9.283, 13.181], [8.867, 2.793, 7.769], [4.149, 2.724, 15.628], [2.251, 5.004, 8.643], [7.91, 5.144, 8.093], [1.708, 7.482, 12.825], [3.472, 9.816, 8.124], [0.156, 10.036, 9.458], [2.375, 3.661, 15.548], [2.98, 9.635, 19.234], [1.376, 9.47, 22.853], [0.853, 4.108, 17.078], [2.766, 7.111, 14.035], [5.798, 3.172, 13.443], [5.436, 5.909, 18.885], [6.619, 5.972, 22.856], [7.264, 1.769, 14.846], [5.875, 4.155, 17.103], [1.691, 7.72, 21.036], [9.434, 9.475, 22.803], [9.43, 5.979, 22.811], [8.21, 9.386, 19.217], [0.329, 2.305, 19.274], [5.471, 0.722, 22.424], [4.221, 4.23, 20.843], [8.063, 5.976, 21.334], [5.548, 9.229, 18.56], [4.302, 7.55, 18.554], [4.221, 0.722, 20.838], [6.947, 4.224, 21.04], [4.64, 7.384, 14.821], [6.946, 0.724, 21.04], [2.831, 6.188, 19.187], [4.177, 5.982, 22.801], [8.216, 6.122, 19.219], [8.82, 4.842, 17.082], [5.475, 4.224, 22.428], [4.566, 0.589, 18.724], [6.945, 7.724, 21.042], [7.065, 5.88, 17.538], [1.694, 0.722, 21.036], [9.473, 0.724, 20.85], [9.433, 2.474, 22.805], [6.62, 9.474, 22.856], [1.692, 4.226, 21.03], [2.809, 9.472, 21.32], [4.178, 9.475, 22.793], [9.085, 0.716, 18.617], [1.523, 0.794, 18.761], [0.228, 0.722, 22.431], [9.472, 4.226, 20.851], [5.471, 7.723, 22.428], [6.32, 8.948, 14.803], [0.229, 4.223, 22.432], [8.091, 0.196, 16.988], [0.226, 7.721, 22.434], [0.151, 9.813, 18.84], [1.375, 5.969, 22.854], [5.306, 0.302, 16.62], [1.376, 2.476, 22.847], [7.102, 5.33, 15.384], [3.041, 2.326, 19.259], [9.173, 5.345, 15.059], [2.812, 5.974, 21.323], [8.061, 9.474, 21.332], [4.178, 2.475, 22.792], [9.784, 3.947, 18.731], [6.62, 2.474, 22.852], [5.56, 2.252, 18.823], [2.978, 0.785, 17.337], [8.063, 2.474, 21.33], [9.559, 7.847, 18.737], [2.81, 2.475, 21.318], [9.413, 3.455, 14.781], [8.307, 2.558, 19.133], [9.474, 7.721, 20.85], [0.256, 5.814, 19.0], [4.519, 3.915, 18.721], [6.832, 9.249, 16.897], [4.22, 7.722, 20.84], [3.353, 9.231, 15.27], [0.833, 9.738, 15.869], [1.469, 8.011, 15.562], [8.403, 6.011, 13.259], [1.601, 5.832, 17.683], [3.79, 0.558, 15.581], [4.148, 5.244, 15.062], [8.188, 7.677, 17.117], [5.593, 4.144, 15.166], [5.552, 7.343, 16.736], [0.645, 7.649, 17.388], [3.162, 4.523, 17.319], [4.701, 0.902, 13.963], [0.565, 6.173, 15.462]]}, "structure_after_r2SCAN": {"cell_angstrom": [10.5, 10.5, 28.0], "elements": "O O O O Si Si O Si Si Si Si O O Si O O O O Si O O O Si O O O Si Si O Si Si Si Si O O O O Si O O O Si O Si O O O O Si O O O O O O Si Si O Si O O O O O Si O O O O Si O O Hf O O O O O O O O O O O O O O Hf O Hf O Hf O O Hf O O O O O Hf Hf O Hf O O O O O Hf O Hf Hf Hf O Hf O Hf O Hf O O O O O O Hf Hf Hf O Hf O O O Hf Hf Hf O O O O Hf Hf O O O Nb O Nb Nb O O Nb O O O O O", "tags": "11100110101111110100100100100100010101110111101110000011010011101010010111211112112221122211221212112121222222211222121212121112221211212112111211111111111111", "positions_angstrom": [[1.047, 2.352, 8.786], [0.243, 8.044, 13.587], [0.951, 6.052, 11.906], [1.158, 9.436, 7.221], [10.282, 9.322, 8.028], [9.124, 2.738, 11.417], [9.094, 0.633, 14.411], [3.871, 9.848, 6.536], [0.969, 4.448, 12.172], [7.702, 5.45, 6.487], [3.629, 0.285, 9.414], [4.155, 7.125, 10.696], [1.712, 3.798, 10.88], [6.841, 6.615, 12.499], [4.46, 8.725, 12.816], [1.578, 4.014, 13.589], [6.388, 6.367, 6.288], [2.276, 0.708, 10.196], [8.786, 3.986, 8.88], [4.925, 8.612, 6.366], [10.261, 4.578, 9.182], [4.45, 1.598, 8.857], [5.206, 7.167, 7.049], [10.187, 1.62, 10.884], [5.641, 7.363, 8.614], [8.546, 9.056, 5.448], [3.743, 8.536, 11.35], [4.771, 2.083, 7.344], [7.656, 3.997, 5.753], [1.234, 3.909, 9.328], [1.164, 9.407, 5.61], [3.706, 4.853, 7.944], [9.131, 0.048, 5.851], [4.803, 4.992, 9.174], [3.899, 6.18, 7.008], [8.195, 3.358, 10.234], [9.299, 10.493, 7.48], [-0.213, 0.541, 15.483], [5.463, 6.438, 13.334], [2.293, 7.08, 16.722], [9.624, 7.906, 7.567], [0.741, 1.042, 9.79], [2.149, 8.431, 11.654], [8.226, 1.952, 14.104], [4.307, 9.807, 10.522], [0.422, 7.996, 5.202], [6.269, 0.243, 12.701], [6.567, 6.132, 10.934], [5.348, 6.37, 9.879], [3.931, 3.467, 7.112], [6.352, 2.299, 7.212], [4.395, 0.877, 6.301], [0.125, 0.099, 5.144], [2.744, 9.601, 5.351], [1.105, 1.398, 14.984], [5.547, 1.483, 13.497], [9.46, 7.758, 5.932], [7.063, 8.257, 12.432], [7.792, 2.586, 6.558], [8.871, 6.288, 5.711], [8.114, 2.123, 12.499], [-0.62, 1.064, 16.946], [9.935, 3.936, 12.119], [8.246, 1.367, 5.568], [6.021, 9.216, 13.201], [8.867, 2.793, 7.769], [3.404, 2.58, 15.465], [2.251, 5.004, 8.643], [7.91, 5.144, 8.093], [1.399, 7.39, 12.66], [3.472, 9.816, 8.124], [0.147, 10.025, 9.456], [1.567, 3.402, 15.456], [2.132, 9.514, 19.065], [0.512, 9.305, 22.681], [0.096, 3.902, 17.065], [2.383, 6.996, 13.903], [5.12, 3.025, 13.241], [4.672, 5.734, 18.722], [5.754, 5.807, 22.684], [6.69, 1.833, 14.666], [5.184, 3.972, 16.995], [0.826, 7.555, 20.864], [8.57, 9.31, 22.631], [8.566, 5.814, 22.638], [7.348, 9.235, 18.968], [-0.527, 2.076, 19.097], [4.607, 0.557, 22.252], [3.357, 4.064, 20.671], [7.199, 5.81, 21.162], [4.722, 9.079, 18.511], [3.56, 7.37, 18.428], [3.357, 0.557, 20.666], [6.082, 4.059, 20.868], [4.258, 7.3, 14.648], [6.081, 0.558, 20.868], [2.078, 5.955, 19.022], [3.313, 5.817, 22.629], [7.414, 5.917, 19.068], [8.135, 4.68, 16.974], [4.611, 4.059, 22.256], [3.762, 0.441, 18.593], [6.081, 7.559, 20.87], [6.34, 5.702, 17.385], [0.83, 0.557, 20.864], [8.609, 0.558, 20.678], [8.568, 2.308, 22.633], [5.756, 9.309, 22.684], [0.827, 4.061, 20.858], [1.945, 9.306, 21.148], [3.314, 9.31, 22.621], [8.312, 0.605, 18.454], [0.746, 0.61, 18.564], [-0.636, 0.557, 22.259], [8.608, 4.061, 20.679], [4.606, 7.558, 22.256], [5.886, 8.875, 14.797], [-0.635, 4.058, 22.26], [7.331, 0.154, 16.816], [-0.638, 7.556, 22.262], [-0.667, 9.606, 18.699], [0.511, 5.803, 22.682], [4.614, 0.149, 16.552], [0.511, 2.31, 22.675], [6.552, 5.034, 15.204], [2.182, 2.178, 19.076], [8.664, 5.114, 15.037], [1.947, 5.808, 21.151], [7.197, 9.309, 21.16], [3.314, 2.309, 22.62], [9.015, 3.798, 18.634], [5.755, 2.308, 22.68], [4.717, 2.122, 18.729], [2.234, 0.66, 17.152], [7.199, 2.308, 21.158], [8.873, 7.692, 18.569], [1.946, 2.31, 21.146], [9.011, 3.231, 14.703], [7.495, 2.422, 18.96], [8.609, 7.555, 20.678], [-0.521, 5.714, 18.862], [3.719, 3.794, 18.549], [6.205, 9.108, 16.999], [3.356, 7.557, 20.668], [2.713, 9.105, 15.157], [0.184, 9.504, 15.711], [0.96, 7.84, 15.41], [8.086, 5.933, 13.276], [0.829, 5.668, 17.519], [3.166, 0.436, 15.451], [3.832, 5.258, 14.929], [7.539, 7.497, 16.989], [4.999, 3.929, 15.042], [4.935, 7.246, 16.639], [-0.095, 7.449, 17.159], [2.429, 4.392, 17.048], [4.171, 0.715, 13.867], [0.169, 5.847, 15.378]]}, "run_times": ["melt and quench of 2 cells with the learned potential PET-MAD, 64 runs (158 atoms): 1,985 to 5,702 s each on 4 vCPUs (AMD EPYC, Intel Xeon).", "r²SCAN relaxation, 128 runs (158 atoms): 85 to 743 s each on 16 vCPUs (AMD EPYC, Intel Xeon).", "HSE06 single point, 4 runs (158 atoms): 402 to 542 s each on 16 vCPUs (AMD EPYC)."]}